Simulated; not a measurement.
{"formula": "Cs2Li2FeO4", "space_group": "P-1", "property": "relaxed structure and formation energy", "method": {"name": "r²SCAN+U (U = 2.5 eV on Fe)", "program": "dft", "known_error": "On oxides and halides with a U in our tests, it missed measured formation enthalpies by 0.03 eV per atom and volumes by 1% on average. Its competing phases and elements may have used any of our builds. Put on one zero, their energies agreed within 0.13 meV per atom in nine of ten, but about one magnetic run in fifty ended in another state."}, "notes": ["A learned potential took the relaxation's first steps, and DFT finished it. No distortion of lower symmetry was looked for, except any that an order of spins or orbitals brings, so the crystal may be unstable against one.", "The hull is built from a list of measured and predicted phases of these elements, in the same method. Most of those were relaxed by a learned potential and then loosely by DFT, which in a few left the potential's cell as it was.", "The energies of the metals with a U, and of O₂, F₂ and Cl₂, each have a shift that is fitted to measured formation enthalpies.", "A label such as Cs1 counts that element's sites, in the structure's order.", "The formation energy is relative to bcc Cs, bcc Li, Fe's fitted energy and O₂'s fitted energy.", "Our list of phases has no other structure of this formula, so none was compared.", "Its gap is called direct or indirect in the zone of the magnetic cell, which is twice as large as the crystal's primitive cell and folds its bands.", "In our tests on oxides, the gap in r²SCAN with a U missed measured ones by 0.5 eV on average, and was about as often too wide as too narrow.", "r²SCAN+U can choose the wrong magnetic order, or give one to a crystal that really has none."], "caution": "Some of these results are doubtful; see the notes after them.", "structure": {"cell": {"a": 5.678, "b": 5.829, "c": 9.38, "alpha": 75.83, "beta": 81.54, "gamma": 85.68}, "sites": [["Cs", "2i", 0.1595, 0.0124, 0.2867], ["Cs", "2i", 0.2639, 0.7095, 0.9858], ["Li", "2i", 0.1863, 0.4144, 0.4457], ["Li", "2i", 0.4064, 0.8108, 0.5805], ["Fe", "2i", 0.3234, 0.3699, 0.7038], ["O", "2i", 0.1474, 0.6036, 0.5904], ["O", "2i", 0.2508, 0.2174, 0.8894], ["O", "2i", 0.3384, 0.1451, 0.5942], ["O", "2i", 0.4422, 0.4506, 0.2813]], "relaxed_in": "r²SCAN+U (U = 2.5 eV on Fe)", "before_relaxation": {"source": "a guess, made by putting other elements into another crystal's structure, and relaxing or resizing it with learned potentials", "space_group": "P-1", "cell": {"a": 5.66, "b": 5.817, "c": 9.372, "alpha": 75.76, "beta": 81.41, "gamma": 85.59}, "sites": [["Cs", "2i", 0.1613, 0.0086, 0.2869], ["Cs", "2i", 0.262, 0.708, 0.9854], ["Li", "2i", 0.1861, 0.4121, 0.4465], ["Li", "2i", 0.4075, 0.8114, 0.58], ["Fe", "2i", 0.3255, 0.3704, 0.7032], ["O", "2i", 0.1487, 0.6035, 0.5895], ["O", "2i", 0.2557, 0.2168, 0.8888], ["O", "2i", 0.3369, 0.1444, 0.5951], ["O", "2i", 0.4429, 0.4484, 0.2818]]}}, "values": {"formation_energy_eV_per_atom": -1.742, "energy_above_hull_meV_per_atom": 1, "band_gap_eV": 1.25, "gap_is_direct": true, "least_direct_gap_eV": 1.25, "density_g_per_cm3": 4.46, "volume_Å3_per_atom": 16.53, "magnetic_order": "antiferromagnetic", "kind_of_order_is_decided_in_this_method": true, "net_moment_μB_per_formula_unit": 0.0, "dimensions_of_bonding": 3, "is_polar": false, "nearest_neighbours_Å": {"Fe–O": 1.75, "Li–O": 1.93, "Cs–O": 2.87}, "neighbours": {"Cs1": "10 O at 3.01 to 3.81 Å, 6 Li at 3.09 to 3.55 Å, 2 Fe at 3.55 and 3.64 Å and 2 Cs at 3.64 and 3.76 Å [1 more O at 3.95 Å]", "Cs2": "6 O at 2.87 to 3.24 Å [1 more O at 3.91 Å]", "Li1 and Li2": "4 O at 1.93 to 2.06 Å [LiO₄, with angles of 89 to 129°]", "Fe": "4 O (1 at 1.75, 1 at 1.79 and 2 at 1.84 Å) [FeO₄, with angles of 98 to 128°]", "O1 and O3": "1 Fe at 1.84 Å, 3 Li at 1.93 to 2.06 Å and 2 Cs at 3.01 to 3.23 Å", "O2": "1 Fe at 1.75 Å and 7 Cs at 2.87 to 3.81 Å", "O4": "1 Fe at 1.79 Å, 2 Li at 1.94 and 1.98 Å and 4 Cs (1 at 3.09, 2 at 3.10 and 1 at 3.54 Å)"}, "shortest_distances_of_other_pairs_Å": {"Li–Li": 2.46, "Li–Fe": 2.59, "Cs–Cs": 3.48}, "lowest_mixture_of_other_formulas": [{"formula": "Cs3FeO4", "space_group": "P2_1/c", "share_of_atoms": 0.444, "formation_energy_eV_per_atom": -1.509, "structure_is_by_analogy": true}, {"formula": "Li2O", "space_group": "Fm-3m", "share_of_atoms": 0.333, "formation_energy_eV_per_atom": -2.031, "structure_is_from": "the Materials Project"}, {"formula": "CsFeO2", "space_group": "Pbca", "share_of_atoms": 0.222, "formation_energy_eV_per_atom": -1.78, "structure_is_from": "the Materials Project"}], "energy_above_that_mixture_meV_per_atom": 1}, "notes_on_the_results": {"notes": ["The lowest orders that were compared lie within 1 meV per magnetic atom of each other, so in this method the crystal would order only below about 10 K, if at all, unless other pairs of spins couple more strongly.", "Through its 4 O, each Li shares edges with 2 Li and 1 Fe, and corners with 3 Li (Li–O–Li 116 to 146°) and 2 Fe. Through its 4 O, Fe shares edges with 2 Li, and corners with 4 Li. That count leaves out Cs.", "The relaxed crystal is itself among the listed phases, one built by analogy with a form of Cs₂Li₂TiO₄.", "Occupations of the d shells' natural orbitals, out of 1 for each spin, with U = 2.5 eV on Fe: Fe, majority 0.99 × 4, 0.68 and minority 0.36, 0.29, 0.28, 0.20, 0.18.", "The electrons with a U may settle in several states, and this is the lowest that a search found in this cell."]}, "run_times": {"relaxation_and_ground_state": ["The learned potential PET-OMat, first guess at the structure, which DFT may not use (18 atoms): 10 s on 4 vCPUs (Intel Xeon).", "r²SCAN+U single point, 23 runs (spin-polarised): from 5 s (36 atoms, 12 k-points, light settings) to 26 s (18 atoms, 160 k-points) on 16 vCPUs, summing to 3.6 min.", "r²SCAN+U single point, 5 runs (18 atoms, 24 k-points, light settings): from 11 s to 19 s (both of those: spin-polarised) on 4 vCPUs, summing to 76 s.", "r²SCAN+U search for the lowest filling of the orbitals, 2 runs (spin-polarised, light settings): 21 s (18 atoms, 12 k-points) and 45 s (36 atoms, 6 k-points) on 4 vCPUs (Intel Xeon).", "r²SCAN+U relaxation (18 atoms, 36 k-points, spin-polarised, 6 steps): 22 s on 16 vCPUs (Intel Xeon).", "r²SCAN+U single point with band energies, 2 runs (36 atoms, 80 k-points, spin-polarised): 53 s (bands at 81 k-points) and 1.8 min (bands at 55 k-points) on 16 vCPUs.", "Together these used 1.9 vCPU-hours."]}}